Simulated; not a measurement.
{"formula": "HfZrO4", "space_group": "P2_1", "property": "a dopant's or impurity's charge states, levels and formation energy", "of": {"defect": "K on Hf's site"}, "series": ["Guests on Hf's site in HfZrO4 (P2_1)", "K on Hf's site in different crystals"], "results": {"r²SCAN": {"method": {"name": "r²SCAN supercell at one k-point, searched from several starting structures in PBEsol, corrected for its size, and set against HSE06's band edges, with the energies of the states that are stable or nearly so from a larger supercell of 192 atoms", "program": "VASP 6.6.1 for the supercells and the alignment of the band edges, and our DFT code for the host's permittivities, gap in HSE06 and competing phases, with our own scripts for the search, the relaxations and the size correction", "known_error": "As it's run here, against 16 measured levels of s and p elements on a site (12 in Si or Ge), this method was 0.09 eV off on average, or 7% of the gap (34% at worst), where guessing mid-gap is 31% off. That passed our mark. It gave no value for 2 more. The tests of the method as it's run here weren't blind: the calculation, and our rules for which values count, were refined after results on those cases had been seen, though nothing was fitted to them. Localised holes have come out as much as 0.8 eV too deep, which for Zn in Ga₂O₃ was 108% of the measured depth. Formation energies were checked only for 8 interstitial 3d metals in Si, and were 0.43 eV (16%) from measured ones on average, and mostly too low.", "formation_energies": "They are VASP's, all lowered by 0.14 eV, which is our DFT code's difference from it on single points at a charge of −3, each with its own elements. That is because VASP's PAW files here are lighter."}, "values": {"host_band_gap_in_HSE06_eV": 5.71, "stable_charges": [2, 1, -1, -2, -3], "further_charges_may_be_stable": true, "transition_levels": [{"charges": "+2/+1", "above_valence_band_eV": 0.81, "below_conduction_band_eV": 4.89}, {"charges": "+1/-1", "above_valence_band_eV": 1.12, "below_conduction_band_eV": 4.58}, {"charges": "-1/-2", "above_valence_band_eV": null, "below_conduction_band_eV": null}, {"charges": "-2/-3", "rests_on": "the carrier's orbital in the distorted cell without it, which avoids self-interaction", "above_valence_band_eV": 1.69, "below_conduction_band_eV": 4.02, "kind": "hole localised at the defect"}], "formation_energy_with_fermi_level_at_valence_band_top_eV": {"+3": 3.88, "+2": 3.76, "+1": 4.58, "0": 5.76, "-1": 6.83, "-2": 8.24, "-3": 9.93}, "formation_energy_with_fermi_level_in_mid_gap_eV": 1.37, "growth_for_these_energies": {"favours_the_defect": "most", "chemical_potentials_from_elements_at_0_K_eV": {"K": -2.19, "Hf": -9.21}, "in_equilibrium_with": ["the phases into which the crystal would decompose, in its place", "O₂ gas at 1000 K and 1 bar", "solid K₄Hf₅O₁₂ from the Materials Project", "solid HfO₂ from the Materials Project"]}, "unpaired_electrons": {"+2": 1, "+1": 0, "-1": 0, "-2": 1, "-3": 0}, "capture_of_a_carrier": {"charge_before": -2, "captures": "electron", "zero_phonon_line_eV": 4.02, "relaxation_energy_eV": 1.39, "mean_phonon_energy_meV": 62, "huang_rhys_factor": 22.4, "classical_barrier_to_nonradiative_capture_eV": 1.24, "emission_peak_if_radiative_eV": 2.63, "emission_width_at_300_K_eV": 0.76}}, "bader_charges": {"method": "Bader's partition of r²SCAN's density in our DFT code, on VASP's structures and spins, in units of e. They are usually much smaller than formal charges.", "by_the_cell's_charge": {"+2": {"guest": 0.84, "atom_that_it_replaces": 2.74, "nearest_neighbours": [{"element": "O", "count": 7, "mean_charge": -1.2, "in_the_perfect_crystal": -1.36}]}, "+1": {"guest": 0.83, "atom_that_it_replaces": 2.74, "nearest_neighbours": [{"element": "O", "count": 7, "mean_charge": -1.23, "in_the_perfect_crystal": -1.36}]}, "−1": {"guest": 0.82, "atom_that_it_replaces": 2.74, "nearest_neighbours": [{"element": "O", "count": 7, "mean_charge": -1.23, "in_the_perfect_crystal": -1.36}]}, "−3": {"guest": 0.79, "atom_that_it_replaces": 2.74, "nearest_neighbours": [{"element": "O", "count": 7, "mean_charge": -1.32, "in_the_perfect_crystal": -1.36}]}}}, "second_code": {"method": "Our DFT code repeated the stable states in r²SCAN as single points on VASP's structures and spins, with its own PAW files and its own energies of the elements. It then searched each for a lower electronic state, with the spin free and the atoms held. The structures, the band edges, any change in a larger supercell and any hydrogen-like estimate are taken from the first calculation, so those aren't checked. For a localised carrier only the closed shell at its structure was repeated, since its energy is taken from that.", "levels_above_valence_band": {"(+2/+1)": {"VASP_eV": 0.81, "dft_eV": 0.83, "difference_as_percent_of_the_gap": 0.2}, "(+1/−1)": {"VASP_eV": 1.12, "dft_eV": 1.16, "difference_as_percent_of_the_gap": 0.6}, "(−2/−3)": {"VASP_eV": 1.69, "dft_eV": 1.69, "difference_as_percent_of_the_gap": 0.0}}, "formation_energy_from_the_elements_in_mid_gap": {"VASP_eV": 8.53, "dft_eV": 8.39, "difference_as_percent": -1.6}, "search_by_charge": {"+2": "It found no state more than 0.05 eV lower.", "+1": "It found no state more than 0.05 eV lower.", "−1": "It found no state more than 0.05 eV lower.", "−3": "It found no state more than 0.05 eV lower."}}, "g0w0": {"method": "Our DFT code ran G₀W₀ from r²SCAN, without spin–orbit coupling, on the host's own cell, with a k-mesh of 3×3×3, and on the defect's closed shells, with the supercell's 96 sites and one k-point. A closed shell's quasiparticle gives the level with the atoms held, and our own code corrects that for the cell's size, taking its charge as a point. VASP's energy of the relaxation that follows is added where an electron leaves, and subtracted where one arrives. A level that takes several electrons at once is the mean of its steps. These levels weren't converged in the cell's size or checked against measurements, and a d or f level can depend strongly on the functional from which G₀W₀ starts.", "host's_gap_eV": 6.01, "levels": {"(+1/−1)": {"r²SCAN's_level_as_percent_of_HSE06's_gap": 20, "no_value_in_G₀W₀": "A run gave no result."}}}}, "HSE06": {"method": {"name": "HSE06 supercell at one k-point, with the atoms relaxed from where r²SCAN left them after a search in PBEsol, and corrected for its size, with r²SCAN's changes of energy in a larger supercell of 192 atoms", "program": "Our DFT code, after the semilocal runs in VASP 6.6.1, with our own scripts for the search, the relaxations and the size correction", "known_error": "As it's run here, against 18 measured levels of s and p elements on a site (13 in Si or Ge), this method was 0.08 eV off on average, or 9% of the gap (36% at worst), and mostly too high, where guessing mid-gap is 32% off. That passed our mark. The tests of the method as it's run here weren't blind: the calculation, and our rules for which values count, were refined after results on those cases had been seen, though nothing was fitted to them. It usually binds a localised hole less deeply than the study in r²SCAN does."}, "values": {"host_band_gap_eV": 5.74, "stable_charges": [2, 1, -1, -3], "further_charges_may_be_stable": true, "transition_levels": [{"charges": "+2/+1", "above_valence_band_eV": 0.72, "below_conduction_band_eV": 5.01}, {"charges": "+1/-1", "above_valence_band_eV": 1.31, "below_conduction_band_eV": 4.43}, {"charges": "-1/-3", "above_valence_band_eV": 1.66, "below_conduction_band_eV": 4.08}]}}, "DD-RSH-CAM": {"method": {"name": "DD-RSH-CAM supercell at one k-point, with the atoms relaxed from where r²SCAN left them after a search in PBEsol, and corrected for its size, with r²SCAN's changes of energy in a larger supercell of 192 atoms", "program": "Our DFT code, after the semilocal runs in VASP 6.6.1, with our own scripts for the search, the relaxations and the size correction", "known_error": "As it's run here, against 16 measured levels of s and p elements on a site (13 in Si or Ge), this method was 0.10 eV off on average, or 10% of the gap (42% at worst), and mostly too high, where guessing mid-gap is 31% off. That passed our mark. It gave no value for 2 more. The tests of the method as it's run here weren't blind: the calculation, and our rules for which values count, were refined after results on those cases had been seen, though nothing was fitted to them. Localised holes have come out over 1 eV too deep, which for Li in MgO is over 150% of the measured depth."}, "values": {"host_band_gap_eV": 6.72, "stable_charges": [2, 1, -1, -3], "further_charges_may_be_stable": true, "transition_levels": [{"charges": "+2/+1", "above_valence_band_eV": 1.44, "below_conduction_band_eV": 5.28}, {"charges": "+1/-1", "above_valence_band_eV": 2.0, "below_conduction_band_eV": 4.72}, {"charges": "-1/-3", "above_valence_band_eV": 2.34, "below_conduction_band_eV": 4.38}]}}}, "agreement": "The functionals r²SCAN, HSE06 and DD-RSH-CAM agree that this defect can turn positive (a donor level) or negative (an acceptor level), but not on its charges: in r²SCAN it is stable at a charge of +2, +1, −1, −2 and −3; in HSE06 and DD-RSH-CAM at +2, +1, −1 and −3. A level counts here however deep it is, and needn't dope the crystal. Further charges may be stable in each. Of the levels that can be compared, (+1/−1) differs most: r²SCAN, HSE06 and DD-RSH-CAM put it 20%, 23% and 30% of the way up their gaps, and differ by 10% of the gap. Levels that aren't settled in r²SCAN are left out of this comparison, and may differ more. These results aren't independent: the hybrids start from r²SCAN's structures and spins, or from each other's, and try no other charge, and r²SCAN takes HSE06's band edges. At a charge of +3 their spins differ, with a net moment of 2 μB in r²SCAN, 0 μB in HSE06 and 0 μB in DD-RSH-CAM.", "formation_energy_from_the_elements_in_mid_gap": {"about": "The guest comes from its element at 0 K, and any atom that it replaces returns to its own, so no compound limits their chemical potentials. The Fermi level is in the middle of HSE06's gap, and each method has its own lowest charge there. The elements have r²SCAN's structures and magnetic orders in each method, but for weak moments and moves worth under 0.05 eV, and any change that r²SCAN found in a larger supercell is added in each. Unless it's noted otherwise, the r²SCAN and rev-vdW-DF2 values are VASP's, shifted by our DFT code's difference from it on single points in r²SCAN. The HSE06 value comes from the same code and supercells as its levels, with no dispersion forces. The rev-vdW-DF2 value comes from single points in VASP on r²SCAN's structures and spins, at each charge within 0.5 eV of the lowest in r²SCAN. HSE06's and rev-vdW-DF2's formation energies haven't been checked against measurements. HSE06's value rests on elemental Hf, and a hybrid is poorly suited to a metal with partly filled d bands.", "r²SCAN": {"program": "VASP, shifted towards our DFT code", "charge": -3, "energy_eV": 8.39}, "HSE06": {"program": "our DFT code", "charge": -3, "energy_eV": 8.58, "by_charge_with_fermi_level_at_valence_band_top_eV": {"+2": 10.53, "+1": 11.26, "−1": 13.87, "−3": 17.18}}, "rev-vdW-DF2": {"program": "VASP, shifted towards our DFT code", "charge": -3, "energy_eV": 7.73}, "agreement": {"on_the_sign": "they agree", "spread_eV": 0.85, "spread_as_percent_of_the_mean_size": 10}}, "explaining_quantities": {"about": "These are for the first supercell, and the charges that came out stable, except those whose energy is only an estimate. Each functional relaxes from the last one's structure, and stops once it's predicted to gain under 8 meV more (16 in r²SCAN, after its first step), so distances may be a few hundredths of an Å off its own minimum, or still the last one's. One k-point can split bonds that should be equal, by as much as 6% for a soft centre in a narrow gap, and so a splitting of that size doesn't show a real distortion. A guest's move off its site may be false too. Orbitals are Kohn–Sham ones at the supercell's one k-point, which misses the band edges, and count from that functional's own valence-band top with no correction for the cell's charge, so they aren't transition levels. The nearest atoms needn't all be bonded.", "host_band_edges_on_r²SCAN's_structure_with_the_mean_potentials_aligned": {"r²SCAN": {"valence_band_top_eV": 0.0, "conduction_band_bottom_eV": 4.57}, "HSE06": {"valence_band_top_eV": -0.73, "conduction_band_bottom_eV": 4.98}}, "host_static_permittivity_in_r²SCAN_principal_values": [20.5, 24.6, 25.8], "r²SCAN": {"moments_and_shares": "within VASP's atomic spheres", "nearest_atoms_of_the_replaced_atom_Å": {"O": [2.03, 2.11, 2.13, 2.13, 2.14, 2.23, 2.25]}, "by_charge": {"+2": {"nearest_atoms_Å": {"O": [2.42, 2.48, 2.53, 2.6, 2.6, 2.7, 2.77]}, "guest_off_its_site_Å": 0.41, "largest_move_of_a_host_atom_Å": 1.08, "the_cell's_moment_μB": 1, "moment_on_the_guest_μB": 0.01, "highest_filled_orbital": {"eV": -0.04, "percent_on_the_guest": 0}, "lowest_empty_orbital": {"eV": 0.91, "percent_on_the_guest": 3}}, "+1": {"nearest_atoms_Å": {"O": [2.38, 2.38, 2.51, 2.55, 2.62, 2.72, 2.73]}, "guest_off_its_site_Å": 0.42, "largest_move_of_a_host_atom_Å": 1.07, "the_cell's_moment_μB": 0, "highest_filled_orbital": {"eV": -0.02, "percent_on_the_guest": 1}, "lowest_empty_orbital": {"eV": 3.33, "percent_on_the_guest": 1}}, "-1": {"nearest_atoms_Å": {"O": [2.39, 2.41, 2.5, 2.5, 2.52, 2.66, 2.66, 2.94]}, "guest_off_its_site_Å": 0.4, "largest_move_of_a_host_atom_Å": 0.88, "the_cell's_moment_μB": 0, "highest_filled_orbital": {"eV": -0.01, "percent_on_the_guest": 0}, "lowest_empty_orbital": {"eV": 3.48, "percent_on_the_guest": 4}}, "-2": {"nearest_atoms_Å": {"O": [2.29, 2.35, 2.42, 2.49, 2.51, 2.52, 2.54]}, "guest_off_its_site_Å": 0.16, "largest_move_of_a_host_atom_Å": 0.46, "percent_of_the_trapped_carrier_on_the_guest": 6}, "-3": {"no_atom_moved_in_this_functional": true, "nearest_atoms_Å": {"O": [2.28, 2.34, 2.43, 2.49, 2.5, 2.51, 2.51]}, "guest_off_its_site_Å": 0.1, "largest_move_of_a_host_atom_Å": 0.42, "the_cell's_moment_μB": 0, "highest_filled_orbital": {"eV": 0.16, "percent_on_the_guest": 2}, "lowest_empty_orbital": {"eV": 4.64, "percent_on_the_guest": 0}}}}, "HSE06": {"moments_and_shares": "Hirshfeld's and Voronoi's, in our DFT code", "nearest_atoms_of_the_replaced_atom_Å": {"O": [2.04, 2.12, 2.14, 2.14, 2.14, 2.23, 2.26]}, "by_charge": {"+3": {"is_settled": false, "nearest_atoms_Å": {"O": [2.41, 2.45, 2.55, 2.61, 2.62, 2.69, 2.88, 2.89]}, "guest_off_its_site_Å": 0.63, "largest_move_of_a_host_atom_Å": 1.09, "the_cell's_moment_μB": 0, "highest_filled_orbital": {"eV": 0.08, "percent_on_the_guest": 0}, "lowest_empty_orbital": {"eV": 5.43, "percent_on_the_guest": 2}}, "+2": {"nearest_atoms_Å": {"O": [2.44, 2.51, 2.54, 2.6, 2.63, 2.68, 2.78]}, "guest_off_its_site_Å": 0.41, "largest_move_of_a_host_atom_Å": 1.1, "the_cell's_moment_μB": 1, "moment_on_the_guest_μB": 0.02, "highest_filled_orbital": {"eV": -0.04, "percent_on_the_guest": 0}, "lowest_empty_orbital": {"eV": 2.45, "percent_on_the_guest": 2}}, "+1": {"nearest_atoms_Å": {"O": [2.39, 2.39, 2.51, 2.61, 2.63, 2.71, 2.73]}, "guest_off_its_site_Å": 0.43, "largest_move_of_a_host_atom_Å": 1.09, "the_cell's_moment_μB": 0, "highest_filled_orbital": {"eV": -0.02, "percent_on_the_guest": 0}, "lowest_empty_orbital": {"eV": 5.2, "percent_on_the_guest": 1}}, "-1": {"nearest_atoms_Å": {"O": [2.39, 2.42, 2.5, 2.52, 2.55, 2.65, 2.67, 2.92]}, "guest_off_its_site_Å": 0.39, "largest_move_of_a_host_atom_Å": 0.91, "the_cell's_moment_μB": 0, "highest_filled_orbital": {"eV": 0.0, "percent_on_the_guest": 0}, "lowest_empty_orbital": {"eV": 5.39, "percent_on_the_guest": 2}}, "-3": {"nearest_atoms_Å": {"O": [2.29, 2.36, 2.43, 2.49, 2.49, 2.51, 2.51]}, "guest_off_its_site_Å": 0.1, "largest_move_of_a_host_atom_Å": 0.42, "the_cell's_moment_μB": 0, "highest_filled_orbital": {"eV": 0.12, "percent_on_the_guest": 2}, "lowest_empty_orbital": {"eV": 5.83, "percent_on_the_guest": 0}}}}, "DD-RSH-CAM": {"moments_and_shares": "Hirshfeld's and Voronoi's, in our DFT code", "nearest_atoms_of_the_replaced_atom_Å": {"O": [2.04, 2.11, 2.12, 2.12, 2.15, 2.24, 2.3]}, "by_charge": {"+3": {"is_settled": false, "nearest_atoms_Å": {"O": [2.39, 2.45, 2.56, 2.61, 2.65, 2.7, 2.88, 2.9]}, "guest_off_its_site_Å": 0.6, "largest_move_of_a_host_atom_Å": 1.1, "the_cell's_moment_μB": 0, "highest_filled_orbital": {"eV": 0.05, "percent_on_the_guest": 0}, "lowest_empty_orbital": {"eV": 6.53, "percent_on_the_guest": 3}}, "+2": {"nearest_atoms_Å": {"O": [2.43, 2.51, 2.54, 2.6, 2.66, 2.66, 2.77]}, "guest_off_its_site_Å": 0.38, "largest_move_of_a_host_atom_Å": 1.11, "the_cell's_moment_μB": 1, "moment_on_the_guest_μB": 0.02, "highest_filled_orbital": {"eV": -0.03, "percent_on_the_guest": 0}, "lowest_empty_orbital": {"eV": 3.85, "percent_on_the_guest": 3}}, "+1": {"nearest_atoms_Å": {"O": [2.4, 2.4, 2.52, 2.63, 2.64, 2.7, 2.72]}, "guest_off_its_site_Å": 0.4, "largest_move_of_a_host_atom_Å": 1.11, "the_cell's_moment_μB": 0, "highest_filled_orbital": {"eV": -0.02, "percent_on_the_guest": 0}, "lowest_empty_orbital": {"eV": 6.28, "percent_on_the_guest": 1}}, "-1": {"nearest_atoms_Å": {"O": [2.4, 2.43, 2.5, 2.52, 2.58, 2.64, 2.68, 2.88]}, "guest_off_its_site_Å": 0.38, "largest_move_of_a_host_atom_Å": 0.95, "the_cell's_moment_μB": 0, "highest_filled_orbital": {"eV": 0.01, "percent_on_the_guest": 0}, "lowest_empty_orbital": {"eV": 6.6, "percent_on_the_guest": 1}}, "-3": {"nearest_atoms_Å": {"O": [2.29, 2.36, 2.45, 2.48, 2.5, 2.5, 2.53]}, "guest_off_its_site_Å": 0.1, "largest_move_of_a_host_atom_Å": 0.42, "the_cell's_moment_μB": 0, "highest_filled_orbital": {"eV": 0.1, "percent_on_the_guest": 1}, "lowest_empty_orbital": {"eV": 6.82, "percent_on_the_guest": 0}}}}}, "structure": {"host": {"relaxed_in": "r²SCAN", "relaxed_by": "our DFT code", "cell": {"a": 5.051, "b": 5.078, "c": 5.266, "beta": 90.03}, "sites": [["Hf", "2a", 0.2324, 0, 0.032], ["Zr", "2a", 0.234, 0.501, 0.4687], ["O", "2a", 0.0368, 0.2497, 0.7328], ["O", "2a", 0.0386, 0.7501, 0.7708], ["O", "2a", 0.428, 0.1385, 0.3663], ["O", "2a", 0.4337, 0.6431, 0.1328]], "starting_structure": "an ordered model of a disordered alloy, made by putting other elements into a structure from the Materials Project or the Crystallography Open Database and relaxing it with the learned potential PET-OMat"}, "defect_in_r²SCAN": {"supercell_vectors_Å": [[-0.005, 0.0, 10.532], [10.099, 0.0, 5.265], [-0.002, 10.155, 5.266]], "the_16_nearest_atoms_from_the_guest_by_charge_Å": {"+2": [["O", -1.47, -1.36, -1.36], ["O", 0.62, 0.73, 2.28], ["O", -1.48, 1.36, -1.54], ["O", 2.15, 0.88, -1.17], ["O", -1.73, -1.32, 1.43], ["O", -1.89, 1.36, 1.35], ["O", 1.2, -1.84, -1.69], ["O", 0.71, -2.88, 0.93], ["O", 0.64, 3.24, 0.71], ["O", 0.51, 0.77, -3.36], ["Zr", -0.46, 2.55, 2.49], ["Zr", 2.11, -0.37, -2.89], ["Hf", 2.37, 2.71, -0.11], ["Zr", -0.54, -2.47, 2.61], ["Hf", -2.66, 2.47, -0.19], ["O", 3.21, 1.25, 1.18]], "+1": [["O", -1.47, -1.36, -1.3], ["O", 0.72, 0.85, 2.11], ["O", -1.48, 1.4, -1.47], ["O", 2.17, 0.87, -1.02], ["O", -1.71, -1.3, 1.5], ["O", 1.23, -1.81, -1.61], ["O", -1.89, 1.38, 1.41], ["O", 0.75, -2.83, 1.02], ["O", 0.53, 0.78, -3.21], ["O", 0.7, 3.35, 0.79], ["Zr", 2.15, -0.33, -2.8], ["Zr", -0.38, 2.51, 2.53], ["Zr", -2.71, 0.01, -2.4], ["Hf", 2.41, 2.73, -0.01], ["Hf", -2.64, 2.5, -0.11], ["Hf", -2.66, -2.51, -0.1]], "-1": [["O", -1.4, -1.4, -1.32], ["O", 0.83, 0.85, 2.09], ["O", -1.47, 1.36, -1.5], ["O", 2.19, 0.75, -0.94], ["O", 0.8, -2.23, 0.87], ["O", -1.83, 1.33, 1.4], ["O", -1.71, -1.39, 1.48], ["O", 1.34, -1.93, -1.77], ["O", 0.56, 0.69, -3.2], ["O", 0.72, 3.28, 0.77], ["Zr", -0.33, 2.48, 2.52], ["Zr", 2.21, -0.36, -2.77], ["Hf", -2.61, 2.45, -0.12], ["Zr", -2.65, -0.05, -2.43], ["Hf", 2.44, -2.65, -0.11], ["Zr", -0.31, -2.59, 2.48]], "-2": [["O", 2.02, 0.75, -0.78], ["O", -1.24, -1.38, -1.45], ["O", 0.98, 0.87, 2.03], ["O", -1.28, 1.4, -1.61], ["O", 0.93, -2.22, 0.71], ["O", -1.58, -1.38, 1.39], ["O", -1.67, 1.4, 1.31], ["O", 1.59, -1.83, -1.96], ["O", 0.83, 0.67, -3.31], ["Zr", -0.13, -2.55, 2.37], ["O", 0.93, 3.3, 0.64], ["Zr", -0.13, 2.53, 2.41], ["Hf", -2.43, 2.51, -0.22], ["Hf", -2.44, -2.52, -0.23], ["Zr", -2.47, -0.01, -2.54], ["Zr", -2.43, 0.01, 2.69]], "-3": [["O", 1.88, 0.91, -0.92], ["O", -1.19, -1.36, -1.49], ["O", 1.05, 0.92, 1.99], ["O", -1.56, -1.38, 1.37], ["O", 1.0, -2.18, 0.68], ["O", -1.24, 1.42, -1.66], ["O", -1.61, 1.44, 1.28], ["O", 1.64, -1.79, -1.99], ["Zr", -0.08, -2.53, 2.34], ["Hf", -2.4, -2.5, -0.27], ["Hf", -2.38, 2.54, -0.26], ["Zr", -0.06, 2.58, 2.35], ["Zr", -2.42, 0.02, -2.59], ["O", 1.0, 3.37, 0.61], ["Zr", -2.37, 0.05, 2.67], ["O", 0.9, 0.71, -3.41]]}}}, "notes": {"on all the methods": ["Charges from +3 to −3 were calculated, in a supercell of 96 atoms whose images lie 10.5 Å apart. There, at one mean-value k-point, away from Γ, VASP relaxed 161 defect structures with PBEsol, and then, with r²SCAN, the best at each charge that the defect held. A relaxation stops, often at its first step in the second functional, once it is predicted to gain under 4 meV more in the first or 8 meV in the second (16 after its first step), and that gain is counted. One that runs out of steps may have up to 50 meV left. The size correction (after Kumagai and Oba) uses a static permittivity of 20 to 26 by axis. Of the structures in PBEsol, 68 began from random distortions, at charges of +3, +2, +1, 0, −1, −2 and −3, and 34 of these came to no usable end. Where PBEsol left other forms near the best there, the lowest few were relaxed in r²SCAN too. Last, seven in PBEsol began from the best structure of a nearby charge. That stage, with its finds carried to nearby charges, lowered the first supercell's own state by 1.01 eV at +2 and 0.61 eV at +1.", "Only the nearest neighbours are listed, so longer bonds may be left out.", "Every value leaves out spin–orbit coupling, which in r²SCAN narrows the host's gap by 0.03 eV (1%).", "The host was relaxed with its symmetry kept. On a coarser k-mesh that both codes took, VASP's gap with the supercell's PAW files differs from our DFT code's in HSE06 by −0.027 eV (−0.5%), and in DD-RSH-CAM by −0.045 eV (−0.7%). The conduction-band bottom is set by our DFT code's gap, so depths below it from VASP's cells would change by as much against VASP's own.", "DD-RSH-CAM's share of exact exchange comes from the electronic permittivity in r²SCAN, and wasn't made self-consistent. Fitted to the screening in the random-phase approximation on r²SCAN's bands, its inverse range is 1.51 Å⁻¹.", "The search can still miss a lower structure. In 91 settled defects of a random sample, twelve further random starting structures at each charge that they held lowered the least energy at some Fermi level by over 0.1 eV in 11, in r²SCAN's first supercell. The median of those falls was 0.4 eV (17% of the gap), and the largest 1.9 eV. Counting unstable charges too, 27 of 424 states fell by over 0.1 eV. This record's values include no such further random structures.", "To scale any error here, 0.1 eV is 1.8% of this crystal's gap in HSE06. The tests and other runs of ours that the methods' notes cite mostly used earlier builds of the programs."], "on r²SCAN": ["Aligned by the mean electrostatic potential, HSE06's valence-band top lies 0.73 eV below r²SCAN's, and its conduction-band bottom 0.41 eV above r²SCAN's, whose gap is 4.57 eV with the supercell's settings. Unless it is said below, a deep level stays put while those edges move, so its depth changes by that edge's shift.", "With r²SCAN, VASP also relaxed the states that are stable or nearly so in a larger supercell, of 192 atoms whose images lie 14.3 Å apart, and corrected them likewise. That changed their energies by +0.18 eV at +3, 0.00 eV at +2, −0.01 eV at +1, −0.05 eV at 0, −0.02 eV at −1, −0.04 eV at −2, −0.02 eV at −2 with the hole trapped and −0.09 eV at −3. The results include those changes, while the structures and the relaxation that follows a capture are the first cell's. Any other charge takes the change of the nearest one that was repeated without a trapped carrier. Counting from the valence-band top, the first cell alone gave (+3/+2) at 0.06 eV; (+2/+1) at 0.83 eV; (+1/−1) at 1.13 eV; (−1/−2) unsettled at 1.42 eV; (−2/−3) at 1.75 eV.", "The level (+1/−1) takes more than one electron at once, but there the charge 0 lies 0.06 eV higher, so near that a negative U isn't shown. The level (−1/−2) isn't settled, since if the localised hole comes out too deep, it comes out too near the valence band. The crossing (−1/−3) doesn't depend on that, and lies 1.55 eV above the valence-band top. At the level (−2/−3) the hole is localised on a pair of O that were 2.42 Å apart. Its energy is taken from the orbital that it empties, in the distorted cell with that orbital filled, since r²SCAN would spread it out, and moves with the valence-band top from r²SCAN to HSE06.", "At a charge of −3, it has 7 O at 2.28 to 2.51 Å, where Hf had 7 O at 2.03 to 2.25 Å. At a charge of −1, it has 7 O at 2.39 to 2.66 Å, where Hf had 7 O at 2.03 to 2.25 Å, and lies 0.4 Å off the site, and one O atom has moved 0.9 Å away from the defect's site, and two O have formed a bond of 1.51 Å. At a charge of +1, it has 7 O at 2.38 to 2.73 Å, where Hf had 7 O at 2.03 to 2.25 Å (of which 1 O is now 3.10 Å away), and lies 0.4 Å off the site, and 2 O atoms have moved 0.9 to 1.1 Å away from the defect's site, and two O have formed a bond of 1.50 Å. At a charge of +2, with one unpaired electron and 83% of the atoms' spin on two O, it has 7 O at 2.42 to 2.77 Å, where Hf had 7 O at 2.03 to 2.25 Å (of which 1 O is now 3.10 Å away), and lies 0.4 Å off the site, and 2 O atoms have moved 1.0 to 1.1 Å away from the defect's site, and two O have formed a bond of 1.50 Å. At a charge of −2 the defect has the localised hole. It is shared by two O, which close from 2.42 to 2.12 Å and hold 56% and 23% of its orbital.", "These energies put the crystal 19 meV per atom above its competing phases of other formulas, which is within the functional's error, so it is taken as level with them, which narrows the chemical potentials' range or fixes them.", "At a charge of −2 the defect can capture an electron from the conduction-band bottom, which frees 4.02 eV. The atoms then move, by 2.8 amu^½ Å in mass-weighted distance, and give 1.39 eV to phonons, so the emission peaks at 2.63 eV. Of that relaxation, 0.26 eV is the correction for the cell's size, mostly for the ions' polarisation beyond it. The motion and its forces are only those within the cell. By the forces that set off that motion, the phonons' mean energy is 62 meV, and so the Huang–Rhys factor is 22. That makes the band 0.69 eV wide at half its height in the cold, and 0.76 eV at 300 K. The two states' parabolas cross 1.2 eV up, which is the classical barrier to capture without light. Any error in HSE06's gap passes into these energies. Stiff modes rule the phonons' mean energy, so the Huang–Rhys factor is a lower bound. The electron is taken from its band's edge, though by this method it first traps itself in this crystal, by 0.38 eV, which would lower the zero-phonon line by as much. In our tests of an earlier version of this method in GaN, emission peaks were 0.15 to 0.9 eV too low, or 4 to 26% of its gap.", "By this method a hole also traps itself in the perfect crystal, by 0.58 eV, so no more than the rest of its depth binds it to the defect.", "These numbers aren't settled, and are only for information. Counted from the valence-band top, the runs put the level (−1/−2) at 1.42 eV.", "O₂ is taken as no richer than at 1000 K and 1 bar, and all else is at 0 K. With the Fermi level less than 2.40 eV below the conduction-band bottom its energy is below zero, so it would form until it had pushed the Fermi level back.", "The charge −2 is stable by only 0.13 eV, which is within this method's error, so it may not be stable at all. HSE06 often makes so wide a gap too narrow, by a few tenths of an eV or, in the widest, by over 2 eV, so levels may lie further from one edge or both than is given, and one just inside the true gap may be missed. The edges' error also passes into the formation energies of charged states, and of those with a shallow or localised carrier.", "The chemical potentials rest on energies at 0 K in r²SCAN, by our DFT code, of the elements, the host and any competing phases, each relaxed within its symmetry and searched for lower magnetic states in small cells. Those phases were picked from lists of known and predicted crystals by earlier calculations and learned potentials' estimates, so one may have been missed. Unmeasured cells that seem to be only the host with a little of the guest weren't counted.", "Between the charges +2 and +1 this K's Bader charge changes by only 0.01 e, so the carriers that make that difference probably lie mostly on the host's atoms.", "Between the charges +1 and −1 this K's Bader charge changes by only 0.01 e, so the carriers that make that difference probably lie mostly on the host's atoms.", "Between the charges −1 and −3 this K's Bader charge changes by only 0.03 e, so the carriers that make that difference probably lie mostly on the host's atoms.", "This K has no valence electron left to give once the defect's charge is −3, so at −1 and +1 the further holes are on the host's atoms."], "on HSE06": ["Our DFT code then relaxed the perfect cell and nine of the defect's structures in HSE06, on the same lattice. The perfect cell's atoms moved by up to 0.02 Å, which gained 0.13 eV, and the defect's structures were given the same moves beforehand. The valence-band top and the gap of 5.74 eV are HSE06's by our DFT code for the crystal's own cell, whose atoms were relaxed likewise, but on a k-mesh and with its symmetry kept. That widened the gap by 0.03 eV.", "At a charge of +3, some of the holes are in a bond between the host's own O atoms. In HSE06 the lowest such bond that we found in the perfect crystal, calculated likewise, has its own level (+2/0) 0.65 eV above the valence-band top. The defect's state in HSE06 lies 0.37 eV higher than it would with such holes in such bonds far away, so they are taken as the host's, and that method counts no charge from +3 up. Whether a charge more positive than +2 is stable isn't known.", "At each structure's end our DFT code searched for a lower electronic state, with the net spin free. The atoms were held in that search, so it can miss a state that is lower only once they have moved. For the states that count it found none more than 0.03 eV lower.", "With r²SCAN, VASP also relaxed the states that are stable or nearly so in a larger supercell, of 192 atoms whose images lie 14.3 Å apart, and corrected them likewise. That changed their energies by +0.18 eV at +3, 0.00 eV at +2, −0.01 eV at +1, −0.05 eV at 0, −0.02 eV at −1, −0.02 eV at −2 and −0.09 eV at −3. HSE06 wasn't run in that cell, and its energies at those charges are given the same changes. Any other charge takes the change of the nearest one that was repeated without a trapped carrier. Where its own hole is spread and not trapped, that state takes the change of the one without it.", "As the Fermi level rises through the gap, the defect's charge seems to go from +3 to +2, then +1, then −1, then −3. (+3/+2) isn't settled, and came out 0.21 eV above the valence-band top and 5.53 eV below the conduction-band bottom. (+2/+1) lies 0.72 eV above the valence-band top and 5.01 eV below the conduction-band bottom. (+1/−1) lies 1.31 eV above the valence-band top and 4.43 eV below the conduction-band bottom. It takes more than one electron at once (negative U), and there the charge 0 lies 0.25 eV higher. (−1/−3) lies 1.66 eV above the valence-band top and 4.08 eV below the conduction-band bottom. It takes more than one electron at once (negative U), and there the charge −2 lies 0.16 eV higher.", "Counting from the valence-band top, the study from r²SCAN's energies, in HSE06's gap of 5.71 eV on r²SCAN's structure, has (+2/+1) at 0.82 eV; (+1/−1) at 1.12 eV; (−1/−2) unsettled at 1.41 eV; (−2/−3) at 1.68 eV. That study's energy at a charge of −2 isn't plain r²SCAN's, whose self-interaction tends to spread a carrier. The trapped hole's energy is taken from its orbital, as calculated in the same structure without that carrier.", "At a charge of −3, it has 7 O at 2.29 to 2.51 Å, where Hf had 7 O at 2.04 to 2.26 Å. At a charge of −1, it has 7 O at 2.39 to 2.67 Å, where Hf had 7 O at 2.04 to 2.26 Å, and lies 0.4 Å off the site, and one O atom has moved 0.9 Å away from the defect's site, and two O have formed a bond of 1.46 Å. At a charge of +1, it has 7 O at 2.39 to 2.73 Å, where Hf had 7 O at 2.04 to 2.26 Å (of which 1 O is now 3.13 Å away), and lies 0.4 Å off the site, and 2 O atoms have moved 1.0 to 1.1 Å away from the defect's site, and two O have formed a bond of 1.44 Å. At a charge of +2, with one unpaired electron and 90% of the atoms' spin on two O, it has 7 O at 2.44 to 2.78 Å, where Hf had 7 O at 2.04 to 2.26 Å (of which 1 O is now 3.13 Å away), and lies 0.4 Å off the site, and 2 O atoms have moved 1.0 to 1.1 Å away from the defect's site, and two O have formed a bond of 1.45 Å. At a charge of +3, it has 8 O at 2.41 to 2.89 Å, where Hf had 7 O at 2.04 to 2.26 Å, and lies 0.6 Å off the site, and 3 O atoms have moved 0.8 to 1.1 Å off their sites, and two O have formed a bond of 1.44 Å.", "The defect's own relaxation in HSE06 gained 0.09 eV at +3, 0.08 eV at +2, 0.06 eV at +1, 0.06 eV at 0, 0.05 eV at −1, 0.02 eV at −2 and 0.01 eV at −3. With self-interaction taken out, the study in r²SCAN traps a hole 1.68 eV from the valence-band top, at a charge of −2. Methods can differ by half an eV or more on such a carrier, even on one structure.", "The following capture's numbers are only for information, and aren't settled, since one of its two states isn't counted as stable. At a charge of −1 the defect can capture an electron from the conduction-band bottom, which frees 3.92 eV. The atoms then move, by 5.4 amu^½ Å in mass-weighted distance, and give 3.86 eV to phonons, so the emission peaks at 0.07 eV. Of that relaxation, 0.18 eV is the correction for the cell's size, mostly for the ions' polarisation beyond it. The motion and its forces are only those within the cell. By the forces that set off that motion, the phonons' mean energy is 63 meV, and so the Huang–Rhys factor is 61. That makes the band 1.16 eV wide at half its height in the cold, and 1.27 eV at 300 K. The two states' parabolas cross 0.00 eV up, which is the classical barrier to capture without light. Any error in HSE06's gap passes into these energies. This capture is at the level (−1/−2), 1.81 eV above the valence-band top and 3.92 eV below the conduction-band bottom. That isn't among the levels above, since the state at a charge of −2 misses being stable by 0.16 eV where it comes nearest. In that state, with one unpaired electron and 90% of the atoms' spin on two O, it has 7 O at 2.32 to 2.55 Å, where Hf had 7 O at 2.04 to 2.26 Å.", "That near the valence-band top, and at so high a charge, (+3/+2) may not lie in the gap at all, given the error of the correction for the cell's size.", "HSE06 often makes so wide a gap too narrow, by a few tenths of an eV or, in the widest, by over 2 eV, so levels may lie further from one edge or both than is given, and one just inside the true gap may be missed.", "The search can miss holes that are trapped on separate anions, and the hybrid was given a further start for them only where its notes say so, on one choice of atoms. So a state with several holes may lie lower than any here, by some tenths of an eV or more, which would move or add levels on the valence band's side.", "This K has no valence electron left to give once the defect's charge is −3, so at −1, +1 and +3 the further holes are on the host's atoms."], "on DD-RSH-CAM": ["Our DFT code then relaxed the perfect cell and nine of the defect's structures in DD-RSH-CAM, on the same lattice. The perfect cell's atoms moved by up to 0.06 Å, which gained 0.25 eV, and the defect's structures were given the same moves beforehand. The valence-band top and the gap of 6.72 eV are DD-RSH-CAM's by our DFT code for the crystal's own cell, whose atoms were relaxed likewise, but on a k-mesh and with its symmetry kept. That widened the gap by 0.06 eV. DD-RSH-CAM's share of exact exchange falls from 100% at short range to 20% at long range, which is the inverse of the crystal's electronic permittivity, and is half way between at 0.3 Å. Where a band edge is made of d levels whose shell isn't full, DD-RSH-CAM's gap can be far too wide: by 1 to 3 eV in the monoxides from MnO to NiO (Liu et al., 2020, J. Phys.: Condens. Matter 32, 015502). In our tests it is 0.7 eV too wide in TiO₂, whose shell is empty, and in LiCoO₂, whose cobalt has no moment, it is 6.5 eV where HSE06 gives 4.2.", "At a charge of +3, some of the holes are in a bond between the host's own O atoms. In DD-RSH-CAM the lowest such bond that we found in the perfect crystal, calculated likewise, has its own level (+2/0) 1.34 eV above the valence-band top. The defect's state in DD-RSH-CAM lies 0.55 eV higher than it would with such holes in such bonds far away, so they are taken as the host's, and that method counts no charge from +3 up. Whether a charge more positive than +2 is stable isn't known.", "At each structure's end our DFT code searched for a lower electronic state, with the net spin free. The atoms were held in that search, so it can miss a state that is lower only once they have moved. For the states that count it found none more than 0.03 eV lower.", "With r²SCAN, VASP also relaxed the states that are stable or nearly so in a larger supercell, of 192 atoms whose images lie 14.3 Å apart, and corrected them likewise. That changed their energies by +0.18 eV at +3, 0.00 eV at +2, −0.01 eV at +1, −0.05 eV at 0, −0.02 eV at −1, −0.02 eV at −2 and −0.09 eV at −3. DD-RSH-CAM wasn't run in that cell, and its energies at those charges are given the same changes. Any other charge takes the change of the nearest one that was repeated without a trapped carrier. Where its own hole is spread and not trapped, that state takes the change of the one without it.", "As the Fermi level rises through the gap, the defect's charge seems to go from +3 to +2, then +1, then −1, then −3. (+3/+2) isn't settled, and came out 0.70 eV above the valence-band top and 6.02 eV below the conduction-band bottom. (+2/+1) lies 1.44 eV above the valence-band top and 5.28 eV below the conduction-band bottom. (+1/−1) lies 2.00 eV above the valence-band top and 4.72 eV below the conduction-band bottom. It takes more than one electron at once (negative U), and there the charge 0 lies 0.16 eV higher. (−1/−3) lies 2.34 eV above the valence-band top and 4.38 eV below the conduction-band bottom. It takes more than one electron at once, but there the charge −2 lies 0.08 eV higher, so near that a negative U isn't shown.", "Counting from the valence-band top, the study from r²SCAN's energies, in HSE06's gap of 5.7 eV, has (+2/+1) at 0.82 eV; (+1/−1) at 1.12 eV; (−1/−2) unsettled at 1.41 eV; (−2/−3) at 1.68 eV. That puts (+2/+1) 4.89 eV, (+1/−1) 4.58 eV and (−2/−3) 4.02 eV below HSE06's conduction-band bottom. That study's energy at a charge of −2 isn't plain r²SCAN's, whose self-interaction tends to spread a carrier. The trapped hole's energy is taken from its orbital, as calculated in the same structure without that carrier.", "At a charge of −3, it has 7 O at 2.29 to 2.53 Å, where Hf had 7 O at 2.04 to 2.30 Å. At a charge of −1, it has 8 O at 2.40 to 2.88 Å, where Hf had 7 O at 2.04 to 2.30 Å, and lies 0.4 Å off the site, and one O atom has moved 0.9 Å away from the defect's site, and two O have formed a bond of 1.44 Å. At a charge of +1, it has 7 O at 2.40 to 2.72 Å, where Hf had 7 O at 2.04 to 2.30 Å (of which 1 O is now 3.13 Å away), and lies 0.4 Å off the site, and 2 O atoms have moved 1.0 to 1.1 Å away from the defect's site, and two O have formed a bond of 1.44 Å. At a charge of +2, with one unpaired electron and 92% of the atoms' spin on two O, it has 7 O at 2.43 to 2.77 Å, where Hf had 7 O at 2.04 to 2.30 Å (of which 1 O is now 3.13 Å away), and lies 0.4 Å off the site, and 2 O atoms have moved 1.0 to 1.1 Å away from the defect's site, and two O have formed a bond of 1.44 Å. At a charge of +3, it has 8 O at 2.39 to 2.90 Å, where Hf had 7 O at 2.04 to 2.30 Å, and lies 0.6 Å off the site, and 2 O atoms have moved 0.9 to 1.1 Å away from the defect's site, and two O have formed a bond of 1.43 Å.", "The defect's own relaxation in DD-RSH-CAM gained 0.18 eV at +3, 0.16 eV at +2, 0.12 eV at +1, 0.12 eV at 0, 0.09 eV at −1, 0.05 eV at −2 and 0.03 eV at −3. With self-interaction taken out, the study in r²SCAN traps a hole 1.68 eV from the valence-band top, at a charge of −2. Methods can differ by half an eV or more on such a carrier, even on one structure.", "The following capture's numbers are only for information, and aren't settled, since one of its two states isn't counted as stable. At a charge of −1 the defect can capture an electron from the conduction-band bottom, which frees 4.30 eV. Its luminescence isn't settled, since with the atoms held the charge of −2 didn't stay on the defect, so these numbers are only for information. The atoms then move, by 5.5 amu^½ Å in mass-weighted distance, and give 4.11 eV to phonons, so the emission peaks at 0.19 eV. Of that relaxation, 0.13 eV is the correction for the cell's size, mostly for the ions' polarisation beyond it. The motion and its forces are only those within the cell. By the forces that set off that motion, the phonons' mean energy is 40 meV, and so the Huang–Rhys factor is 104. That makes the band 0.95 eV wide at half its height in the cold, and 1.18 eV at 300 K. The two states' parabolas cross 0.00 eV up, which is the classical barrier to capture without light. Any error in DD-RSH-CAM's gap passes into these energies. This capture is at the level (−1/−2), 2.42 eV above the valence-band top and 4.30 eV below the conduction-band bottom. That isn't among the levels above, since the state at a charge of −2 misses being stable by 0.08 eV where it comes nearest. In that state, with one unpaired electron and 69% of the atoms' spin on one O, it has 7 O at 2.30 to 2.53 Å, where Hf had 7 O at 2.04 to 2.30 Å.", "The search can miss holes that are trapped on separate anions, and the hybrid was given a further start for them only where its notes say so, on one choice of atoms. So a state with several holes may lie lower than any here, by some tenths of an eV or more, which would move or add levels on the valence band's side.", "This K has no valence electron left to give once the defect's charge is −3, so at −1, +1 and +3 the further holes are on the host's atoms."]}, "run_times": ["HSE06 single point, with a search for lower states, in our DFT code, 2 runs (96 atoms): 774 to 1,322 s each on 8 vCPUs (AMD EPYC, Intel Xeon).", "HSE06 relaxation, with a search for lower states, in our DFT code, 10 runs (96 atoms): 505 to 2,672 s each on 8 vCPUs (AMD EPYC).", "HSE06 band edges of the host in our DFT code (12 atoms): 17 s on 16 vCPUs (AMD EPYC).", "HSE06 relaxation of the host's own cell in our DFT code (12 atoms): 60 s on 8 vCPUs (Intel Xeon).", "HSE06 band edges of the host in our DFT code (12 atoms): 54 s on 8 vCPUs (Intel Xeon).", "DD-RSH-CAM single point, with a search for lower states, in our DFT code, 2 runs (96 atoms): 1,252 to 1,939 s each on 8 vCPUs (AMD EPYC, Intel Xeon).", "DD-RSH-CAM relaxation, with a search for lower states, in our DFT code, 10 runs (96 atoms): 1,147 to 12,274 s each on 8 vCPUs (AMD EPYC, Intel Xeon).", "DD-RSH-CAM band edges of the host in our DFT code (12 atoms): 31 s on 16 vCPUs (AMD EPYC).", "DD-RSH-CAM relaxation of the host's own cell in our DFT code (12 atoms): 119 s on 8 vCPUs (AMD EPYC).", "DD-RSH-CAM band edges of the host in our DFT code (12 atoms): 67 s on 8 vCPUs (AMD EPYC).", "HSE06 single point of a reference in our DFT code, 2 runs (1 to 2 atoms): 16 to 61 s each on 8 vCPUs (AMD EPYC).", "r²SCAN single point, with a search for lower states, in our DFT code, 6 runs (96 atoms): 56 to 165 s each on 8 vCPUs (AMD EPYC, Intel Xeon).", "r²SCAN single point of a reference in our DFT code, 2 runs (1 to 2 atoms): 4 to 7 s each on 8 vCPUs (AMD EPYC).", "G₀W₀ of the host in our DFT code (12 atoms): 27 s on 16 vCPUs (AMD EPYC).", "G₀W₀ of a doped supercell in our DFT code, 2 runs (96 atoms): 85 to 107 s each on 16 vCPUs (AMD EPYC)."]}